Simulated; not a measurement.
{"formula": "Ba2BeSb2", "space_group": "Ibam", "property": "orbital make-up of the electronic states", "method": {"name": "r²SCAN+rVV10, with Löwdin's projections of the states", "program": "our DFT code", "known_error": "In our tests on 61 crystals, our DFT code and VASP agreed within 0.05 eV on a centre and 1 point on a share nine times in ten, but another choice of orbitals often changes a share by 10 to 60% of itself, and typically moves a centre by 0.1 eV, or by 0.3 for an early metal's d and 0.7 for a metal's p."}, "notes": ["Our DFT code projects the states on free atoms' orbitals, made orthogonal by Löwdin's method, and our own script averages over energy, so counts and shares are approximate.", "A shell's centre is the mean energy of the middle 80% of its filled states, over all its element's atoms, and its marks are the means around their 10% and 90% points. Its count includes its share of the bonds, so a formally empty shell has one too.", "Energies are from the valence-band top, and states are counted down to −17 eV. A shell may have gaps between its marks, so its centre is a mean and needn't be a level. Weight in a distant band can pull a mark far out, and the centre too.", "The shares of the highest filled and the lowest empty state are means over any states that are degenerate with them. Those within 0.3 eV can differ, since a flatter band nearby can outweigh that state.", "The rest of the states lies in shells that aren't named, such as most elements' outer s, or in no orbital, as between the atoms. Most metals' empty p shells aren't projected on, so their neighbours' counts and shares take in part of that weight.", "The empty d shell of Ba is projected on for the shares, and not for the counts.", "The d shell of Ba is wide enough to take in part of the neighbours' states, so its weight in the filled states can be too high.", "These states are calculated without spin–orbit coupling, which would split Ba 5p and Sb 5p.", "The remaining notes are on the crystal's structure and ground state.", "Without spin–orbit coupling, a narrow gap in r²SCAN+rVV10 of a compound of Sb, Te, Hg or Tl can be too wide as well as too narrow.", "With spin–orbit coupling a gap in r²SCAN+rVV10 is usually too narrow, so it needn't be nearer the real one than the gap without."], "values": {"filled_shells": {"Ba 5p": {"electrons_per_atom": 6.0, "centre_eV": -13.65, "lower_mark_eV": -13.8, "upper_mark_eV": -13.2}, "Sb 5s": {"electrons_per_atom": 1.6, "centre_eV": -8.6, "lower_mark_eV": -9.4, "upper_mark_eV": -6.3}, "Sb 5p": {"electrons_per_atom": 4.4, "centre_eV": -1.72, "lower_mark_eV": -3.7, "upper_mark_eV": -0.5}}, "shares_within_0.3_eV_of_the_valence_band_top_percent": {"Sb 5p": 82, "Ba 5d": 10, "Sb 5s": 1, "the rest": 7}, "shares_within_0.3_eV_of_the_conduction_band_bottom_percent": {"Ba 5d": 78, "Sb 5p": 10, "the rest": 11}, "shares_of_the_highest_filled_state_percent": {"Sb 5p": 89, "Ba 5d": 6, "Sb 5s": 1, "the rest": 4}, "shares_of_the_lowest_empty_state_percent": {"Ba 5d": 88, "Sb 5p": 8, "the rest": 4}}, "structure": {"cell": {"a": 7.118, "b": 13.997, "c": 6.774}, "sites": [["Ba", "8j", 0.2008, 0.3628, 0], ["Be", "4a", 0, 0, 0.25], ["Sb", "8j", 0.1916, 0.1042, 0]], "relaxed_in": "r²SCAN+rVV10", "starting_structure": "a calculated one, made by putting other elements into a structure from the Materials Project or the Crystallography Open Database and relaxing it with the learned potential PET-OMat"}, "ground_state": {"method": "r²SCAN+rVV10", "program": "our DFT code", "energy_above_hull_meV_per_atom": 20, "magnetic_order": "none"}, "notes_on_the_results": {"notes": ["The highest energy at which Ba 5p holds most of the states is −13.50 eV, and the next band begins 3.80 eV above that."]}, "run_times": {"this_property": ["Our DFT code, r²SCAN+rVV10 single point with density of states, 2 runs (10 atoms, 5×5×5 k-mesh, 9×9×9 k-mesh for the density of states): 29 to 30 s each on 16 vCPUs (Intel Xeon).", "Of these, the runs added for the analysis of the shells (methods run: r²SCAN+rVV10) used 7.7 vCPU-minutes.", "Of these, the runs added for the analysis of the band edges (methods run: r²SCAN+rVV10) used 8.0 vCPU-minutes.", "A calculation may also rest on runs that weren't added for it."]}}